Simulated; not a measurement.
{"formula": "Zn2Sn2Sb3As", "space_group": "C2", "property": "quasiparticle band gap", "method": {"name": "G₀W₀ from HSE06, without phonons or spin–orbit coupling", "program": "dft", "known_error": "In our tests on six crystals whose gaps in r²SCAN are too narrow to start from, G₀W₀ from HSE06 without spin–orbit coupling was 0.1 to 0.5 eV wider than the measured gap."}, "notes": ["Spin–orbit coupling on Sb and Sn can narrow the gap by tenths of an eV or more where their p or d states form a band edge, above all a degenerate one.", "The DFT code gives the quasiparticle levels, and our own scripts extrapolate them in plane waves and k-points and interpolate them onto a denser mesh of k-points."], "structure": {"cell": {"a": 13.814, "b": 6.173, "c": 6.169, "beta": 116.41}, "sites": [["Zn", "4c", 0.1188, 0, 0.8542], ["Sn", "4c", 0.1221, 0.5256, 0.3826], ["Sb", "2a", 0, 0.2395, 0], ["Sb", "4c", 0.2496, 0.2633, 0.7794], ["As", "2b", 0, 0.7847, 0.5]], "relaxed_in": "r²SCAN+rVV10", "starting_structure": "a calculated one from the Open Quantum Materials Database"}, "values": {"band_gap_eV": 0.51, "gap_type": "direct", "valence_top_at": "Γ", "conduction_bottom_at": "Γ", "least_direct_gap_eV": 0.51, "numerical_error_eV": 0.06, "quasiparticle_weight_at_valence_top": 0.75, "quasiparticle_weight_at_conduction_bottom": 0.76, "gap_between_the_same_states_in_HSE06_eV": 0.47, "gap_between_the_same_states_with_bare_exchange_eV": 4.7, "band_gap_with_spin_orbit_eV": null}, "ground_state": {"method": "r²SCAN+rVV10", "program": "dft", "energy_above_hull_meV_per_atom": 11, "band_gap_eV": 0.14, "band_gap_with_spin_orbit_eV": 0.0, "magnetic_order": "none"}, "notes_on_the_results": {"notes": ["On 48 k-points, with the screening and the empty bands cut off at 100 eV, G₀W₀'s gap is an unconverged 0.61 eV. Extrapolating the mesh, from 24 and 48 points, changes that by +0.04 eV. Extrapolating the basis, by runs with harder PAW files and cutoffs of up to 260 eV on a coarser mesh, and by a remainder that is fitted to higher cutoffs in small cells, changes it by −0.13 eV. The numerical error is about ±0.06 eV, mostly from the basis.", "The gap with spin–orbit coupling isn't given as a value. The coupling leaves r²SCAN with little or no gap. Adding its shifts all the same would leave 0.36 eV, which may be far out."]}, "run_times": {"this_property": ["G₀W₀@HSE06 quasiparticle energies with their ground state, 4 runs (8 atoms): from 22 s (4 k-points, 656 bands, 105 eV screening cutoff) to 61 s (4 k-points, 2,323 bands, 260 eV screening cutoff) on 16 vCPUs (AMD EPYC), summing to 2.7 min.", "G₀W₀@HSE06 quasiparticle energies with their ground state (8 atoms, 48 k-points, 591 bands, 100 eV screening cutoff): 45 s on 60 vCPUs (Intel Xeon).", "G₀W₀@HSE06 quasiparticle energies with their ground state (8 atoms, 4 k-points, 591 bands, 100 eV screening cutoff): 27 s on 4 vCPUs (AMD EPYC).", "r²SCAN+rVV10 single point with band energies, 2 runs (8 atoms, 96 k-points): 14 s (bands at 2 k-points) and 20 s (bands at 19 k-points) on 4 vCPUs (AMD EPYC).", "r²SCAN single point, 2 runs (8 atoms): 13 s (36 k-points) and 37 s (180 k-points) on 4 vCPUs (AMD EPYC).", "r²SCAN single point with band energies (8 atoms, 96 k-points, bands at 141 k-points): 21 s on 16 vCPUs (AMD EPYC).", "r²SCAN single point with band energies, 3 runs (8 atoms, 96 k-points, bands at 5 k-points): 19 to 20 s each on 4 vCPUs (AMD EPYC), summing to 58 s.", "r²SCAN+SOC single point with band energies (8 atoms, 72 k-points, with a search for the band edges over many further k-points): 19 s on 16 vCPUs (AMD EPYC).", "r²SCAN single point with band energies (8 atoms, 96 k-points, bands at 2 k-points): 13 s on 4 vCPUs (AMD EPYC).", "Together these used 1.9 vCPU-hours."]}}